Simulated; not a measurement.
{"formula": "Sr2Sb2O2Se3", "space_group": "C2/m", "property": "point defect", "of": {"defect": "Nd on Sr's site"}, "method": {"name": "HSE06 supercell at one k-point, with the atoms held where r²SCAN left them after a search in PBEsol, and corrected for its size, with the 4f electrons of Nd held in the core, as many as Nd³⁺ has", "program": "VASP 6.6.1, with our DFT code for the band gap and the permittivities, our DFT code for the step to the valence-band top, and pydefect 0.10.1 for the correction", "known_error": "This sort of defect wasn't checked systematically, but donors' levels deeper than 0.1 eV were 0.3 eV from measured ones on average, and anion vacancies' 0.5 eV; any level at which the 4f shell of Nd gains or loses an electron is missing, and so is any charge that needs one. Any check of this hybrid's levels against measurement, here or in the notes, used r²SCAN's step from the supercell's highest filled level to the valence-band top. None was repeated with the hybrid's own step, which is used here. That step is calculated in our DFT code, and is taken to be the same in VASP."}, "notes": ["This Nd has its usual valence at a charge of +1, so at −1 the last electrons may be trapped on the host's atoms beside it. Only the nearest neighbours are listed, so longer bonds may be left out.", "The remaining notes are on the crystal's structure and ground state.", "A measured crystal that otherwise matches it is reported with a distortion to a lower symmetry, which the calculated one lacks."], "caution": "Some of these results are doubtful; see the notes after them.", "structure": {"cell": {"a": 13.394, "b": 4.036, "c": 9.561, "beta": 123.43}, "sites": [["Sr", "4i", 0.1021, 0, 0.3938], ["Sb", "4i", 0.3082, 0, 0.8553], ["O", "4i", 0.3137, 0, 0.6547], ["Se", "2a", 0, 0, 0], ["Se", "4i", 0.3686, 0, 0.2966]], "relaxed_in": "r²SCAN", "starting_structure": "a calculated one from the Alexandria database"}, "values": {"host_band_gap_eV": 1.16, "stable_charges": [1, -1], "transition_levels": [{"charges": "+1/-1", "above_valence_band_eV": 0.76, "below_conduction_band_eV": 0.4}]}, "ground_state": {"method": "r²SCAN", "program": "our DFT code", "energy_above_hull_meV_per_atom": 0, "magnetic_order": "none"}, "notes_on_the_results": {"notes": ["By its imaginary polar vibration the perfect crystal would distort at 0 K, and these numbers are for the undistorted form.", "Charges from +1 to −1 were calculated, in a supercell of 54 atoms whose images lie 10.1 Å apart. There, at one mean-value k-point, away from Γ, VASP relaxed eleven defect structures with PBEsol, and then, with r²SCAN, the best at each charge that the defect held. A relaxation stops, often at its first step in the second functional, once it is predicted to gain under 4 meV more in the first or 8 meV in the second, and that gain is counted. One that runs out of steps may have up to 50 meV left. The size correction (after Kumagai and Oba) uses a static permittivity taken as 9 to over 200 by axis. In our DFT code's perturbation theory with r²SCAN a polar vibration is imaginary, at 20i cm⁻¹, so the crystal has no static permittivity of its own, and that vibration is taken as real and very soft.", "VASP then ran HSE06 on two of the defect's structures and on the perfect cell, with the atoms held. Those are the states that were stable in r²SCAN or might become so, and the hybrid hasn't tested any other charge. The valence-band top is the perfect cell's highest level, moved by HSE06's own step from its k-point to the true top, and the gap of 1.2 eV is HSE06's by our DFT code. These values leave out spin–orbit coupling, which narrows the ground state's gap by 0.06 eV. The step from the perfect cell's highest filled level to the valence-band top is 0.39 eV, by two HSE06 runs in our DFT code on r²SCAN's structures: the perfect supercell at its one k-point, and the crystal's own cell on a k-mesh. Having only one k-point shifts that level, usually downwards through the exact exchange, and counting the step from it cancels that error.", "As the Fermi level rises through the gap, the defect's charge goes from +1 to −1. (+1/−1) lies 0.76 eV above the valence-band top and 0.40 eV below the conduction-band bottom. It takes more than one electron at once (negative U), and there the charge 0 lies 0.40 eV higher by a hydrogen-like estimate.", "Counting from the valence-band top, the study from r²SCAN's energies, in the same gap, has (+1/−1) at 0.86 eV.", "At a charge of +1, it has 3 O at 2.34 to 2.41 Å and 5 Se at 3.17 to 3.36 Å, where Sr had 3 O at 2.48 to 2.54 Å and 5 Se at 3.22 to 3.42 Å. At a charge of −1, it has 3 O at 2.34 to 2.37 Å and 4 Se at 3.05 to 3.49 Å, where Sr had 3 O at 2.48 to 2.54 Å and 5 Se at 3.22 to 3.42 Å (of which 1 Se is now 3.71 Å away), and one Se atom has moved 0.8 Å off its site.", "The 4f electrons of Nd are held in the core, so any band edge, level or trapping that they would bring is left out. At a charge of −1 the extra electrons spread widely from each of the search's usual starting structures that settled in PBEsol, whose conduction band lies too low. So four distorted starting structures were relaxed again at a k-point where that band lies 0.60 eV higher. The lowest structure that kept those electrons localised was relaxed in r²SCAN at the usual k-point, and kept them there too.", "The remaining notes are on the crystal's structure and ground state.", "Without spin–orbit coupling, a narrow gap in r²SCAN of a compound of Sb, Te, Hg or Tl can be too wide as well as too narrow."]}, "run_times": {"this_property": ["Our DFT code, r²SCAN single point (9 atoms, 48 k-points): 8 s on 4 vCPUs (Intel Xeon).", "Our DFT code, HSE06 single point with band energies (9 atoms, 81 k-points, bands at 6 k-points): 87 s on 16 vCPUs (AMD EPYC).", "Our DFT code, r²SCAN single point with band energies (9 atoms, 108 k-points, bands at 4 k-points): 9 s on 4 vCPUs (AMD EPYC).", "Our DFT code, r²SCAN DFPT Γ-point phonons, permittivity and Born charges with their ground state (9 atoms, 108 k-points, 375-point k-mesh for the density and further k-points of its own for the field's response): 7.3 min on 16 vCPUs (Intel Xeon).", "Our DFT code, r²SCAN DFPT Γ-point phonons with their ground state (9 atoms, 432 k-points): 4.2 min on 16 vCPUs (Intel Xeon).", "pydefect, finite-size charge corrections, 13 runs: 2 to 5 s each on 4 vCPUs, summing to 48 s.", "Our DFT code, HSE06 single point of the perfect supercell for the step to the valence-band top (54 atoms, 1 k-point): 54 s on 16 vCPUs (Intel Xeon).", "Our DFT code, HSE06 single point with band edges for the step to the valence-band top (9 atoms, 112 k-points): 68 s on 16 vCPUs (Intel Xeon).", "Its runs, timed or not, include those on the perfect crystal, and the semilocal search for the defect's structures."]}}